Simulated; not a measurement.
{"material": "amorphous SiO₂/largely crystalline HfO₂ with an oxide layer of 75% Tb and 25% Ca", "family": "dipole layers between amorphous silica and largely crystalline hafnia", "design": {"dopant": "Tb", "codopant": "Ca", "share": 25}, "added_cations_1e14_per_cm2": {"Ca": 1.81, "Tb": 5.44}, "method": "Learned potentials made this structure. NEP89 quenched the two films, and PET-MAD relaxed them, and then, with every mass set to 25 u, melted the middle of the stack at 5000 K, held it at 3200 K for 4.5 ps, cooled it to 1400 K in 9 ps and then to 100 K, and relaxed it. r²SCAN in our DFT code at 500 eV (PAW, Γ point, dipole correction) then relaxed it for up to 12 steps, towards 0.12 eV/Å. Atoms tagged 0 stayed where the potentials put them, and those tagged 2 moved as one body. The undoped stacks' and crystalline oxides' values were calculated beforehand in our DFT code, with the same PAW files. A threshold shift is the vacuum step of a blank, which is the same stack with a layer of HfO₂, less this stack's. The learned potential is poor for open 4f shells, so it melted Y in place of Tb, and only the DFT relaxation tells the two apart. There Tb is trivalent, with its 4f electrons held in the core, so their levels are left out of the gap.", "check_against_measurements": "This method missed its check: for six elements, differences between mean shifts were 0.32 V off, where 0.25 was allowed and predicting no change gives 0.44. That supports a large change's direction, and not its size. The other quantities are unchecked. No measured shift was compared for Ca. No measured shift was compared for Tb.", "limits": "There is no silicon channel, gate metal or fixed charge, and the layer was put at the interface by hand. The potentials have no explicit long-range electrostatics. PET-MAD's energies favour large dipoles more than r²SCAN's do, so it probably exaggerates differences between layers. The slab's free faces can set its gap. The melt's height is fixed by an assumed volume for each oxide, which the added thickness mostly repeats.", "note": "This is one small glass. Its step scatters from glass to glass by 0.6 to 1.2 V, depending on the layer, so only the mean of many is a prediction. A state's shares are as our DFT code divides it among the atoms, and another division would give other shares.", "caution": "Some of these results are doubtful; see the notes after them.", "zero_of_the_shifts": "The blank only adds HfO₂ to HfO₂, which should shift nothing, yet its vacuum step lies 0.26 ± 0.05 V from that of the stack with no layer, for an unknown cause. So the zero of these shifts is unsure by about that much, and those from the blank were mostly more negative than the measured ones.", "threshold_shift_of_all_cells_V": {"mean": -0.544, "standard_error": 0.074, "cells": 127, "mean_from_the_stack_with_no_layer": -0.282}, "r2SCAN": {"vacuum_step_hafnia_less_silica_eV": -1.046, "slab_gap_eV": 4.216, "highest_filled_state_shares": {"O": 0.95, "Si": 0.0, "Hf": 0.04, "Tb": 0.01, "Ca": 0.0}, "lowest_empty_state_shares": {"O": 0.39, "Si": 0.0, "Hf": 0.6, "Tb": 0.0, "Ca": 0.0}, "threshold_shift_V": -0.513, "largest_force_left_eV_per_angstrom": 0.118, "dopants": {"Ca": {"effective_coordination_number": 4.86, "oxygen_bond_angstrom": 2.354, "share_of_its_oxygens_on_Si": 0.22, "share_of_its_oxygens_on_Hf": 0.67}, "Tb": {"effective_coordination_number": 5.14, "oxygen_bond_angstrom": 2.268, "share_of_its_oxygens_on_Si": 0.3, "share_of_its_oxygens_on_Hf": 0.7}}, "Si_O_Si_bridges": 43, "oxygens_on_one_Si": 10, "O_O_bonds": 0}, "structure_from_the_learned_potentials": {"cell_angstrom": [10.5, 10.5, 29.0], "elements": "O O Si O O O O Si Si O O Si O O O Si O O Si Si Si O O Si O O O Si O O Si Si O O O O O Si Si O O O Si Si O O Si O O Si O O O O O O O O O Si O Si Si O O O O Si Si O O Si O Hf O Hf O Hf Hf O O Hf Hf O O O O Hf O O O O O O O Hf O Hf O Hf O Hf O O Hf O O Hf O O O Hf O Hf O O O O O Hf O O O Hf O O O O Hf Hf O Hf Hf Hf O O O Hf O O O O O Hf O Tb O Ca Tb Ca O O Tb Tb O Tb O O O O O O Tb", "tags": "0111010001010011100100100000110011000100101011101110101000011010111101111122111211212222112221121111121221112222222211111211121212211212222112221111111111111111111", "positions_angstrom": [[2.293, 9.936, 7.144], [7.813, 0.522, 9.956], [2.871, 5.372, 12.346], [1.725, 9.31, 11.79], [10.026, 10.475, 7.349], [9.792, 8.452, 11.325], [7.614, 9.796, 6.04], [3.198, 8.731, 6.549], [0.568, 2.601, 8.617], [5.151, 0.363, 10.495], [9.346, 1.275, 5.252], [7.707, 5.618, 16.406], [1.461, 1.271, 8.624], [9.196, 4.045, 5.383], [3.44, 4.904, 10.898], [6.548, 6.317, 9.792], [6.711, 4.861, 10.633], [6.15, 9.936, 8.196], [1.002, 10.329, 8.043], [6.926, 3.648, 11.703], [3.392, 6.002, 7.426], [3.493, 7.612, 7.702], [8.196, 2.013, 14.653], [0.441, 7.893, 5.749], [5.853, 1.203, 6.234], [0.282, 7.858, 7.391], [1.754, 5.787, 7.492], [6.083, 5.442, 6.691], [5.454, 7.29, 10.471], [8.602, 4.524, 15.582], [0.398, 6.431, 8.201], [9.341, 2.633, 6.173], [8.07, 6.948, 9.937], [3.677, 2.513, 9.932], [2.081, 8.043, 5.477], [0.166, 2.857, 7.075], [4.703, 9.292, 6.068], [3.087, 3.983, 9.625], [6.062, 10.117, 6.579], [10.09, 9.16, 5.168], [3.486, 1.214, 12.285], [6.029, 2.026, 8.695], [0.015, 5.225, 13.006], [9.2, 10.286, 5.944], [0.825, 9.454, 9.396], [1.508, 3.769, 9.256], [0.388, 9.626, 10.957], [9.614, 5.577, 7.605], [9.839, 3.846, 13.516], [4.433, 1.763, 11.143], [9.718, 2.429, 9.464], [6.267, 6.156, 8.134], [1.372, 4.74, 12.292], [4.55, 5.86, 6.224], [6.254, 5.711, 15.734], [10.116, 6.56, 5.237], [7.469, 5.895, 5.918], [5.995, 3.833, 6.695], [8.076, 2.392, 7.152], [6.323, 0.558, 9.35], [6.559, 7.26, 19.571], [9.087, 5.544, 6.029], [8.964, 1.519, 10.557], [3.85, 4.76, 8.395], [6.336, 9.3, 16.148], [8.178, 2.632, 11.439], [2.807, 6.994, 12.373], [9.462, 6.974, 10.741], [6.465, 2.39, 7.177], [5.594, 2.728, 11.717], [0.242, 6.572, 9.775], [8.439, 3.532, 14.255], [6.487, 4.659, 20.198], [8.341, 0.429, 19.69], [4.646, 0.555, 21.823], [8.138, 1.817, 23.402], [2.813, 7.501, 15.553], [1.095, 5.98, 19.507], [3.038, 3.484, 18.358], [6.384, 2.968, 23.83], [4.691, 4.798, 18.217], [6.264, 8.825, 18.094], [9.884, 4.402, 22.299], [0.873, 9.788, 17.99], [4.646, 5.804, 21.817], [9.891, 0.526, 23.776], [1.135, 0.56, 21.818], [4.64, 7.064, 23.399], [2.482, 1.641, 19.006], [0.114, 1.942, 16.681], [9.894, 8.217, 23.829], [8.142, 8.533, 22.015], [4.643, 8.531, 22.01], [6.377, 10.149, 20.039], [3.696, 4.893, 13.636], [4.639, 1.817, 23.402], [10.042, 1.698, 19.615], [4.628, 6.233, 19.568], [5.004, 1.569, 14.686], [6.319, 3.475, 18.479], [2.825, 7.128, 19.509], [1.136, 1.817, 23.4], [1.007, 7.015, 17.618], [1.135, 3.284, 22.009], [1.138, 7.068, 23.395], [4.816, 2.409, 19.171], [3.152, 3.672, 16.374], [0.914, 0.298, 16.019], [6.395, 0.526, 23.773], [4.638, 3.278, 22.007], [2.888, 5.775, 23.761], [9.891, 9.654, 22.302], [8.134, 5.81, 21.818], [2.887, 4.398, 22.296], [8.136, 3.283, 22.011], [1.13, 5.808, 21.815], [8.294, 9.58, 18.144], [2.866, 4.642, 20.119], [4.664, 10.025, 18.12], [9.874, 8.244, 17.495], [1.186, 4.446, 18.126], [2.888, 8.215, 23.827], [10.475, 9.008, 15.696], [4.383, 0.572, 19.719], [9.814, 4.674, 20.104], [6.389, 5.775, 23.775], [8.4, 7.046, 16.741], [6.388, 8.216, 23.832], [3.49, 0.381, 14.134], [6.394, 9.65, 22.304], [8.146, 0.559, 21.82], [1.054, 0.381, 19.701], [8.166, 6.015, 19.785], [6.387, 4.402, 22.301], [2.882, 10.413, 16.146], [9.886, 2.968, 23.829], [2.888, 0.525, 23.769], [8.14, 7.064, 23.403], [2.887, 2.966, 23.827], [9.747, 7.16, 19.372], [9.898, 9.754, 20.269], [1.141, 8.534, 22.005], [9.885, 5.776, 23.771], [2.892, 9.65, 22.302], [7.729, 2.011, 18.571], [4.898, 3.809, 15.071], [6.221, 2.954, 16.593], [1.735, 5.48, 15.923], [1.501, 8.24, 13.921], [5.055, 7.61, 15.174], [4.814, 7.435, 17.77], [2.832, 9.863, 20.217], [6.744, 0.986, 15.821], [2.852, 8.505, 17.553], [7.875, 4.906, 17.96], [3.901, 8.584, 11.372], [1.462, 0.209, 14.1], [0.439, 6.272, 14.169], [4.156, 9.14, 13.495], [10.087, 0.54, 11.221], [7.165, 4.085, 13.295], [9.467, 5.915, 11.959], [9.757, 3.216, 18.125]]}, "structure_after_r2SCAN": {"cell_angstrom": [10.5, 10.5, 29.0], "elements": "O O Si O O O O Si Si O O Si O O O Si O O Si Si Si O O Si O O O Si O O Si Si O O O O O Si Si O O O Si Si O O Si O O Si O O O O O O O O O Si O Si Si O O O O Si Si O O Si O Hf O Hf O Hf Hf O O Hf Hf O O O O Hf O O O O O O O Hf O Hf O Hf O Hf O O Hf O O Hf O O O Hf O Hf O O O O O Hf O O O Hf O O O O Hf Hf O Hf Hf Hf O O O Hf O O O O O Hf O Tb O Ca Tb Ca O O Tb Tb O Tb O O O O O O Tb", "tags": "0111010001010011100100100000110011000100101011101110101000011010111101111122111211212222112221121111121221112222222211111211121212211212222112221111111111111111111", "positions_angstrom": [[2.293, 9.936, 7.144], [7.807, 0.511, 9.94], [2.752, 5.424, 12.277], [1.72, 9.396, 11.738], [10.026, 10.475, 7.349], [9.819, 8.438, 11.361], [7.614, 9.796, 6.04], [3.198, 8.731, 6.549], [0.568, 2.601, 8.617], [5.145, 0.374, 10.486], [9.346, 1.275, 5.252], [7.577, 5.656, 16.269], [1.461, 1.271, 8.624], [9.196, 4.045, 5.383], [3.41, 4.88, 10.897], [6.528, 6.338, 9.781], [6.694, 4.873, 10.59], [6.15, 9.936, 8.196], [1.002, 10.329, 8.043], [6.888, 3.662, 11.656], [3.392, 6.002, 7.426], [3.493, 7.612, 7.702], [8.109, 2.003, 14.572], [0.441, 7.893, 5.749], [5.853, 1.203, 6.234], [0.282, 7.858, 7.391], [1.754, 5.787, 7.492], [6.083, 5.442, 6.691], [5.419, 7.292, 10.455], [8.497, 4.513, 15.532], [0.398, 6.431, 8.201], [9.341, 2.633, 6.173], [8.037, 7.01, 9.92], [3.681, 2.509, 9.863], [2.081, 8.043, 5.477], [0.166, 2.857, 7.075], [4.703, 9.292, 6.068], [3.078, 3.979, 9.608], [6.062, 10.117, 6.579], [10.09, 9.16, 5.168], [3.411, 1.248, 12.2], [6.029, 2.026, 8.695], [-0.073, 5.214, 12.936], [9.2, 10.286, 5.944], [0.783, 9.451, 9.38], [1.499, 3.775, 9.245], [0.361, 9.651, 10.938], [9.614, 5.577, 7.605], [9.774, 3.836, 13.473], [4.408, 1.774, 11.099], [9.713, 2.431, 9.456], [6.267, 6.156, 8.134], [1.274, 4.747, 12.194], [4.55, 5.86, 6.224], [6.131, 5.729, 15.59], [10.116, 6.56, 5.237], [7.469, 5.895, 5.918], [5.995, 3.833, 6.695], [8.076, 2.392, 7.152], [6.317, 0.559, 9.346], [6.388, 7.351, 19.432], [9.087, 5.544, 6.029], [8.94, 1.528, 10.538], [3.85, 4.76, 8.395], [6.175, 9.313, 16.026], [8.132, 2.638, 11.396], [2.657, 7.04, 12.217], [9.429, 6.989, 10.722], [6.465, 2.39, 7.177], [5.547, 2.752, 11.696], [0.219, 6.586, 9.77], [8.366, 3.524, 14.199], [6.285, 4.769, 20.056], [8.159, 0.512, 19.547], [4.452, 0.663, 21.672], [7.944, 1.925, 23.251], [2.656, 7.574, 15.448], [0.905, 6.065, 19.359], [2.857, 3.548, 18.246], [6.19, 3.076, 23.68], [4.507, 4.881, 18.064], [6.079, 8.915, 17.976], [9.69, 4.511, 22.148], [0.668, 9.868, 17.832], [4.451, 5.913, 21.666], [9.697, 0.634, 23.625], [0.94, 0.668, 21.667], [4.446, 7.172, 23.248], [2.315, 1.696, 18.85], [-0.038, 2.026, 16.535], [9.699, 8.326, 23.678], [7.947, 8.641, 21.865], [4.449, 8.64, 21.859], [6.188, 10.228, 19.902], [3.526, 5.035, 13.624], [4.445, 1.925, 23.251], [9.866, 1.774, 19.438], [4.457, 6.303, 19.426], [4.858, 1.604, 14.598], [6.129, 3.558, 18.358], [2.646, 7.19, 19.372], [0.941, 1.926, 23.25], [0.831, 7.101, 17.481], [0.941, 3.392, 21.858], [0.943, 7.176, 23.245], [4.628, 2.51, 19.074], [2.996, 3.7, 16.266], [0.728, 0.375, 15.858], [6.2, 0.635, 23.622], [4.444, 3.387, 21.856], [2.693, 5.883, 23.61], [9.697, 9.763, 22.151], [7.94, 5.918, 21.668], [2.692, 4.506, 22.146], [7.941, 3.391, 21.86], [0.935, 5.916, 21.665], [8.11, 9.67, 17.982], [2.684, 4.718, 19.984], [4.507, 10.145, 17.954], [9.697, 8.324, 17.334], [1.016, 4.532, 17.99], [2.694, 8.323, 23.676], [10.308, 9.067, 15.531], [4.19, 0.659, 19.569], [9.631, 4.769, 19.962], [6.194, 5.883, 23.624], [8.292, 7.078, 16.543], [6.194, 8.325, 23.681], [3.338, 0.422, 14.052], [6.2, 9.758, 22.154], [7.952, 0.668, 21.669], [0.865, 0.458, 19.545], [7.986, 6.11, 19.643], [6.192, 4.51, 22.15], [2.691, 10.485, 16.026], [9.692, 3.077, 23.678], [2.694, 0.634, 23.618], [7.946, 7.173, 23.252], [2.693, 3.075, 23.676], [9.557, 7.252, 19.218], [9.714, 9.837, 20.119], [0.946, 8.643, 21.854], [9.69, 5.884, 23.62], [2.697, 9.759, 22.151], [7.535, 2.112, 18.493], [4.747, 3.838, 14.969], [6.097, 3.006, 16.484], [1.629, 5.537, 15.824], [1.351, 8.287, 13.816], [4.906, 7.638, 15.093], [4.639, 7.516, 17.646], [2.646, 9.937, 20.055], [6.596, 1.016, 15.73], [2.667, 8.594, 17.44], [7.682, 4.998, 17.836], [3.862, 8.633, 11.34], [1.306, 0.304, 13.961], [0.339, 6.282, 14.076], [4.03, 9.176, 13.455], [10.046, 0.546, 11.216], [7.12, 4.107, 13.236], [9.367, 5.892, 11.9], [9.567, 3.316, 17.957]]}, "notes_on_the_results": {"known_limit": "Where our DFT code holds a lanthanide's 4f shell in the core, it uses pslibrary's PAW files with an added f projector. That projector was set by agreement with VASP, so a repeat in VASP isn't wholly independent. "}, "run_times": ["melt and quench of 2 cells with the learned potential PET-MAD, 64 runs (163 atoms): 2,043 to 5,479 s each on 4 vCPUs (AMD EPYC, Intel Xeon).", "r²SCAN relaxation in our DFT code, 127 runs (163 atoms): 131 to 1,026 s each on 16 vCPUs (AMD EPYC, Intel Xeon).", "HSE06 single point in our DFT code, 4 runs (163 atoms): 568 to 912 s each on 16 vCPUs (AMD EPYC, Intel Xeon)."]}